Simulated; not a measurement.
{"formula": "LaAuGa", "space_group": "C2/m", "property": "Bader charges", "method": {"name": "r²SCAN, with Bader's analysis of the density", "program": "our DFT code", "known_error": "In our tests on over 100 crystals, our DFT code's and VASP's mean charges of an element differed by 0.01 e in the median, and by about 0.3 e at most, in perchlorates, where our DFT code's match a calculation with all the electrons."}, "notes": ["A Bader charge is not an oxidation state: in a salt it's usually smaller, and in an alloy it also counts how the atoms share the space.", "Our own script averages the atoms' charges, and gives any maximum of the density on a bond between two like atoms of a non-metal or metalloid to those atoms.", "Electrons between the atoms, as in an electride, count as an atom's unless the density has a maximum there.", "The values leave out spin–orbit coupling."], "structure": {"cell": {"a": 10.813, "b": 4.622, "c": 7.893, "beta": 134.29}, "sites": [["La", "4i", 0.2358, 0, 0.2088], ["Au", "4i", 0.4683, 0, 0.7866], ["Ga", "4i", 0.0442, 0, 0.3882]], "relaxed_in": "r²SCAN", "starting_structure": "a guess, made by putting other elements into another crystal's structure, and relaxing or resizing it with learned potentials"}, "values": {"mean_charges_e": {"La": 1.57, "Au": -1.22, "Ga": -0.34}, "mean_basin_volumes_Å3": {"La": 22.3, "Au": 27.4, "Ga": 20.9}}, "ground_state": {"method": "r²SCAN", "program": "our DFT code", "energy_above_hull_meV_per_atom": 44, "magnetic_order": "none"}, "notes_on_the_results": {"notes": ["The remaining notes are on the crystal's structure and ground state.", "The crystal lies 44 meV per atom above another structure of this formula, one from Alexandria in space group Imm2."]}, "run_times": {"this_property": ["Our DFT code, r²SCAN single point with Bader charges (6 atoms, 672 k-points): 73 s on 4 vCPUs (Intel Xeon)."]}}